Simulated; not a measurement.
{"formula": "HgIn", "space_group": "R-3m", "property": "shifts of the vibrations at Γ with pressure", "method": {"name": "harmonic modes at Γ, from force constants by perturbation theory in r²SCAN, in cells with 2% less and more volume, with the shape and atoms relaxed", "program": "The DFT code, with our own scripts for the modes and their slopes", "known_error": "In our only test on a metal, Sb, the slope was nearly twice the measured one, while in 14 insulators without moments, half of 62 measured slopes, all under 10 cm⁻¹ per GPa, were met within 0.4."}, "notes": ["A Grüneisen parameter is −d ln ν/d ln V, and a slope is that times the frequency over the bulk modulus, both at zero pressure and 0 K.", "In our tests, two codes' Grüneisen parameters differed by up to 0.15 for lines above 170 cm⁻¹, and mostly by up to 0.4 for those from 90 to 150, and none under 90 was compared. For a line near 90 cm⁻¹ that pressure softens fast, they were −5.9 and −4.4.", "In our tests on 20 non-magnetic metals in r²SCAN, 1.5 times the k-points along each axis changed the highest line's Grüneisen parameter by 3% or less in 18, and by 10 and 14% in the other two.", "The k-points can move a metal's low modes far: in our tests a denser mesh raised one by half in one metal, and made a large imaginary one real in another.", "The values leave out spin–orbit coupling."], "caution": "Some of these results are doubtful; see the notes after them.", "values": {"highest_mode_slope_cm-1_per_GPa": 7.8, "highest_mode_gruneisen_parameter": 2.1, "least_gruneisen_parameter_of_modes_from_50_cm-1": 1.2, "modes": [{"frequency_cm-1": 64, "symmetry": "Eu", "allowed_in": "infrared", "gruneisen_parameter": 1.2, "slope_cm-1_per_GPa": 2.2, "kinetic_energy_and_motion": "In 64%, Hg 36%"}, {"frequency_cm-1": 122, "symmetry": "A2u", "allowed_in": "infrared", "gruneisen_parameter": 2.1, "slope_cm-1_per_GPa": 7.8, "kinetic_energy_and_motion": "In 64%, Hg 36%"}], "bulk_modulus_GPa": 33, "percent_change_of_axes_for_1_percent_of_volume": {"a": 0.51, "c": -0.03}}, "structure": {"cell": {"a": 3.714, "c": 12.943}, "sites": [["Hg", "3a", 0, 0, 0], ["In", "3b", 0, 0, 0.5]], "relaxed_in": "r²SCAN", "starting_structure": "a measured one from the Crystallography Open Database"}, "ground_state": {"method": "r²SCAN", "program": "dft", "energy_above_hull_meV_per_atom": 0, "magnetic_order": "none"}, "notes_on_the_results": {"notes": ["If it's really a metal, free electrons largely hide the infrared lines.", "A separate calculation of its harmonic spectrum, by frozen waves, found no imaginary mode at its own wavevectors.", "The remaining notes are on the crystal's structure and ground state.", "Its volume ends 6% larger than in the measured structure from which it began, which is beyond the usual error."]}, "run_times": {"this_property": ["r²SCAN relaxation in a fixed cell, 7 runs (2 atoms, 5,324 k-points, 1 step): 5 to 12 s each on 16 vCPUs, summing to 56 s.", "r²SCAN DFPT Γ-point phonons with their ground state, 3 runs (2 atoms, 4,500 k-points): 1.7 to 2.9 min each on 16 vCPUs (Intel Xeon), summing to 6.8 min.", "Together these used 2.1 vCPU-hours."]}}